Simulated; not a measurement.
{"formula": "LaAu3F12", "space_group": "R-3c", "property": "electronic permittivity and Born charges", "method": {"name": "HSE06 perturbation theory, with the ions held, on the structure from r²SCAN", "program": "dft", "known_error": "In our tests of HSE06 on 19 crystals without moments, the electronic permittivity was typically 2% from the measured one, and at worst 35% too low."}, "notes": ["The indices and the reflectance, at normal incidence, hold well below the gap and above the vibrations, and the polarisability is by Clausius and Mossotti's relation. A single permittivity is a mean over directions, and the single index and the reflectance follow from the mean electronic permittivity. The principal indices are listed lowest first, and the birefringence is their spread.", "Tensors have x along a and y in the plane of a and b, and a Born tensor is that of the atom at its site's listed position, with a row for each direction of the field. An element's sites are numbered in the structure's order.", "The structure's stability wasn't tested in HSE06.", "The values leave out spin–orbit coupling.", "The remaining notes are on the crystal's structure and ground state.", "In our tests on compounds of Rh, Ir, Pd, Pt or Au with oxygen or a halogen, the gap in r²SCAN was typically 30 to 50% narrower than HSE06's, which may itself be too wide.", "With spin–orbit coupling a gap in r²SCAN is usually too narrow, so it needn't be nearer the real one than the gap without."], "caution": "The crystal's structure or ground state is in some doubt; see the notes after the results.", "structure": {"cell": {"a": 10.627, "c": 16.326}, "sites": [["La", "6a", 0, 0, 0.25], ["Au", "18e", 0.412, 0, 0.25], ["F", "18e", 0.2284, 0, 0.25], ["F", "18e", 0.5913, 0, 0.25], ["F", "36f", 0.0143, 0.1628, 0.8612]], "relaxed_in": "r²SCAN", "starting_structure": "a measured one from the Crystallography Open Database"}, "values": {"electronic_permittivity": 2.47, "refractive_index": 1.57, "principal_refractive_indices": [1.489, 1.61, 1.61], "birefringence": 0.12, "reflectance_below_the_gap": 0.049, "electronic_polarisability_Å3_per_formula_unit": 20.9, "electronic_permittivity_tensor": [[2.59, 0, 0], [0, 2.59, 0], [0, 0, 2.22]], "born_charges_e": [{"site": "La", "mean": 4.89, "tensor": [[4.96, 0, 0], [0, 4.96, 0], [0, 0, 4.74]]}, {"site": "Au", "mean": 2.39, "tensor": [[3.06, 0, 0], [0, 2.52, -0.72], [0, -0.98, 1.59]]}, {"site": "F1", "mean": -1.16, "tensor": [[-2.52, 0, 0], [0, -0.48, -0.04], [0, -0.04, -0.49]]}, {"site": "F2", "mean": -0.77, "tensor": [[-1.42, 0, 0], [0, -0.34, -0.04], [0, -0.08, -0.55]]}, {"site": "F3", "mean": -1.04, "tensor": [[-1.16, 0.63, 0.69], [0.53, -0.91, -0.57], [0.61, -0.59, -1.07]]}]}, "ground_state": {"method": "r²SCAN", "program": "dft", "energy_above_hull_meV_per_atom": 0, "magnetic_order": "none"}, "notes_on_the_results": {"notes": ["The remaining notes are on the crystal's structure and ground state.", "The ground state's band edges weren't searched for again with spin–orbit coupling, so its gap with that may be too wide."]}, "run_times": {"this_property": ["HSE06 single point (32 atoms, 3×3×3 k-mesh): 59 s on 16 vCPUs (AMD EPYC).", "HSE06 DFPT permittivity and Born charges with their ground state (32 atoms, 3×3×3 k-mesh): 15 min on 32 vCPUs (AMD EPYC).", "Together these used 8.0 vCPU-hours."]}}